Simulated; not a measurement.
{"title": "La dissolved in TiC", "series": ["Guests in TiC, on the Ti site", "La in conducting carbides, on a metal's site"], "method": "Plane-wave PAW DFT in our DFT code, in a neutral periodic cell of the ideal crystal, of fixed size, at 0 K, with no zero-point energy or spin–orbit coupling. The learned potentials PET-MAD-S 1.6 and PET-OMat-S 1.0 proposed starting structures, and give none of the values. r²SCAN relaxed them with quicker settings: a 2×2×2 k-mesh, a smearing of 0.2 eV, coarser grids, larger cores for a host's late metals, and plane waves that fade out around 390 eV. r²SCAN's energies are single points at those structures, on a 6×6×6 mesh (interpolated from a coarser one) with that cutoff at 390 eV and a search for lower electronic and magnetic states, and are extrapolated from a smearing of 0.1 eV to none. PBEsol, RPBE and optB86b-vdW gave single points on the coarse mesh, with spin only where r²SCAN has moments and with those structures stretched to each one's own lattice, and take r²SCAN's correction for the mesh.", "definitions": "A solution energy is that of putting one guest atom in the crystal, and is positive where that costs energy. The guest comes from double hexagonal close-packed La. A removed host atom goes to a reservoir at either of two limits. Each is where the host meets that pure element (hexagonal close-packed Ti; diamond) or, if that comes first, where the other element's vacancies cost nothing. Each method has its own limits, which are named as in r²SCAN. These are outer bounds, which ignore antisites, the host's other compounds and any that the guest would form. A relaxation volume is by how much the defect would swell a free crystal, from the cell's pressure. The strain energy is roughly what that swelling would take off the solution energy, and hasn't been taken off. A route's highest saddle includes the making of any vacancy, and so is its activation energy in equilibrium, along its easiest direction. Routes and sites that aren't listed aren't compared, and may be lower.", "known_errors": "These solution energies haven't been checked against measurements. In compounds, activation energies were on average 51% off the measured ones, and 9 of 10 were too high. That misses our mark for the values. In tests, a final mesh 1.6 times as dense moved 9 solution energies by 0.03 eV on average (0.9% of their size, and 0.06 eV at most). Cells of twice the size moved 15 solution energies by 0.05 eV on average (1.4% of their size, and 0.19 eV at most). VASP in our DFT code's place moved 9 solution energies by 0.01 eV on average (0.3% of their size, and 0.03 eV at most).", "doubts": ["Some of these results are doubtful; see the notes after them."], "host": {"name": "TiC", "structure": "rock salt", "space_group": "Fm-3m (225)", "r²SCAN lattice constants, Å": [4.328, 4.328, 4.328], "r²SCAN bulk modulus, GPa": 263, "supercell": "128 sites, at least 12.24 Å from their images", "formation energy, eV per atom": {"r²SCAN": -1.04, "PBEsol": -0.93, "RPBE": -0.88, "optB86b-vdW": -0.97}, "r²SCAN mean Bader charges, e": {"Ti": 1.79, "C": -1.79}, "r²SCAN chemical potentials, in eV from the pure elements'": {"Ti-rich (where C vacancies cost nothing)": {"Ti": -1.29, "C": -0.8}, "C-rich": {"Ti": -2.09, "C": 0.0}}}, "sites": {"on the Ti site": {"solution energy, eV": {"against pure Ti": {"r²SCAN": 7.5, "PBEsol": 7.27, "RPBE": 6.83, "optB86b-vdW": 7.11}, "Ti-rich (where C vacancies cost nothing)": {"r²SCAN": 6.21, "PBEsol": 6.09, "RPBE": 5.57, "optB86b-vdW": 6.04}, "C-rich": {"r²SCAN": 5.41, "PBEsol": 5.42, "RPBE": 5.07, "optB86b-vdW": 5.18}}, "agreement": "r²SCAN, PBEsol, RPBE and optB86b-vdW put its value against pure Ti from 6.83 to 7.50 eV, a spread of 9% of r²SCAN's value.", "in r²SCAN": {"guest's nearest atoms' distances, Å": {"C": [2.34, 2.34, 2.34, 2.34, 2.34, 2.34]}, "guest's Bader charge, e": 1.43, "guest's Bader volume, Å³": 15.1, "guest's moment, μB": 0.0, "relaxation volume, Å³": 18.0, "those distances in the perfect crystal, Å": {"C": [2.16, 2.16, 2.16, 2.16, 2.16, 2.16]}, "guest's distance from the site, Å": 0.0, "largest move of a host atom, Å": 0.18, "strain energy of the fixed cell, eV": 0.21, "atoms around the guest (x y z from it, Å)": "C 0.00 2.34 0.00; C 0.00 -2.34 0.00; C 2.34 0.00 0.00; C -2.34 0.00 0.00; C 0.00 0.00 2.34; C -0.01 0.00 -2.34; Ti 2.21 0.00 -2.21; Ti 2.21 -2.21 0.00; Ti 0.00 -2.21 2.21; Ti 0.00 2.21 -2.21; Ti -2.21 0.00 2.21; Ti -2.21 2.21 0.00; Ti 2.21 0.00 2.21; Ti 0.00 -2.21 -2.21; Ti 2.21 2.21 0.00; Ti 0.00 2.21 2.21; Ti -2.21 0.00 -2.21; Ti -2.22 -2.21 0.00"}}}, "compared": {"Ti-rich (where C vacancies cost nothing)": {"each route's highest saddle over the guest on its lowest site, eV": {"by Ti vacancies": {"r²SCAN": 6.71, "PBEsol": 6.54, "RPBE": 5.87, "optB86b-vdW": 6.91}}}, "C-rich": {"each route's highest saddle over the guest on its lowest site, eV": {"by Ti vacancies": {"r²SCAN": 5.91, "PBEsol": 5.87, "RPBE": 5.37, "optB86b-vdW": 6.04}}}}, "notes_on_the_results": {"doubts": ["The route by Ti vacancies has doubts, which its own record lists."]}, "run_times": ["r²SCAN relaxation of the perfect supercell, in our DFT code (128 atoms): 61 s on 16 vCPUs (AMD EPYC).", "r²SCAN single points at the full cutoff, on the fine mesh with a search for lower electronic states, and on the coarse mesh, in our DFT code (128 atoms): 355 s on 32 vCPUs (AMD EPYC).", "single points in PBEsol, RPBE, optB86b-vdW, in our DFT code (128 atoms): 114 s on 8 vCPUs (AMD EPYC).", "relaxations of a reference crystal or molecule in each functional, in our DFT code, 8 runs (2 to 8 atoms): 4 to 21 s each on 8 vCPUs (AMD EPYC).", "a search for single sites' forms with the learned potential PET-OMat-S 1.0, which only proposes structures (128 atoms): 59 s on 4 vCPUs (AMD EPYC).", "r²SCAN relaxations of one site, in our DFT code (128 atoms): 78 s on 8 vCPUs (AMD EPYC 9755).", "r²SCAN single points at the full cutoff, on the fine mesh with a search for lower electronic states, and on the coarse mesh, in our DFT code (128 atoms): 32 s on one H100.", "single points in PBEsol, RPBE, optB86b-vdW, in our DFT code (128 atoms): 11 s on one H100."]}